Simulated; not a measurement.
{"formula": "Sc2Ge5", "space_group": "Pmmn", "property": "electric field gradients and quadrupole couplings", "method": {"name": "r²SCAN", "program": "dft", "known_error": "In our tests on 74 crystals, 83 quadrupole couplings of various elements lay typically 10% from the measured ones, and within 25% four times in five, though small ones can be far off."}, "notes": ["The gradients are for atoms at rest. Vzz is the tensor's principal value of largest size. A coupling is the size of eQVzz/h, for the isotope's tabulated quadrupole moment Q (Stone, IAEA, INDC(NDS)-0833, 2021). A site's number counts its element's sites in the structure's order."], "caution": "Some of these results are doubtful; see the notes after them.", "values": {"sites": {"Sc1": {"Vzz_1e21_V_per_m2": -0.59, "asymmetry": 0.58, "Vzz_axis": "along a", "isotope": "45Sc", "quadrupole_coupling_size_MHz": 3.16, "highest_NQR_line_MHz": 0.653}, "Sc2": {"Vzz_1e21_V_per_m2": -0.75, "asymmetry": 0.67, "Vzz_axis": "along a", "isotope": "45Sc", "quadrupole_coupling_size_MHz": 3.97, "highest_NQR_line_MHz": 0.811}, "Ge1": {"Vzz_1e21_V_per_m2": 7.22, "asymmetry": 0.96, "isotope": "73Ge", "quadrupole_coupling_size_MHz": 34.2, "highest_NQR_line_MHz": 5.26}, "Ge2": {"Vzz_1e21_V_per_m2": -7.21, "asymmetry": 0.86, "isotope": "73Ge", "quadrupole_coupling_size_MHz": 34.2, "highest_NQR_line_MHz": 5.34}, "Ge3": {"Vzz_1e21_V_per_m2": 11.1, "asymmetry": 0.85, "isotope": "73Ge", "quadrupole_coupling_size_MHz": 52.7, "highest_NQR_line_MHz": 8.24}, "Ge4": {"Vzz_1e21_V_per_m2": -10.3, "asymmetry": 0.07, "isotope": "73Ge", "quadrupole_coupling_size_MHz": 48.8, "highest_NQR_line_MHz": 8.14}, "Ge5": {"Vzz_1e21_V_per_m2": 8.45, "asymmetry": 1.0, "isotope": "73Ge", "quadrupole_coupling_size_MHz": 40.1, "highest_NQR_line_MHz": 6.1}}}, "structure": {"origin_choice": 2, "cell": {"a": 3.815, "b": 3.881, "c": 17.408}, "sites": [["Sc", "2a", 0.25, 0.25, 0.1268], ["Sc", "2b", 0.25, 0.75, 0.6928], ["Ge", "2a", 0.25, 0.25, 0.4288], ["Ge", "2a", 0.25, 0.25, 0.5718], ["Ge", "2a", 0.25, 0.25, 0.8345], ["Ge", "2b", 0.25, 0.75, 0.003], ["Ge", "2b", 0.25, 0.75, 0.2616]], "relaxed_in": "r²SCAN", "starting_structure": "a guess, made by putting other elements into a structure that a learned potential had relaxed, and scaling its cell"}, "ground_state": {"method": "r²SCAN", "program": "dft", "energy_above_hull_meV_per_atom": 45, "magnetic_order": "none"}, "notes_on_the_results": {"notes": ["At Ge1, Ge2, Ge3, Ge4 and Ge5, a coarser mesh of k-points may change the gradient by up to a quarter, or by 0.04 × 10²¹ V/m² where it is small.", "Where the asymmetry is near 1, Vzz's sign and axis say little."]}, "run_times": {"this_property": ["r²SCAN single point with electric field gradients, 2 runs (14 atoms): 14 s (324 k-points) and 21 s (756 k-points) on 16 vCPUs (AMD EPYC)."]}}